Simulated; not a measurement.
{"formula": "Cd3ZnSe4", "space_group": "P-43m", "property": "relaxed structure and formation energy", "method": {"name": "r²SCAN+rVV10", "program": "dft", "known_error": "On compounds with a large volume per atom in our tests, it missed measured formation enthalpies by 0.06 eV per atom and volumes by 1.7% on average. Its competing phases and elements may have used one too. Put on one zero, their energies agreed within 0.13 meV per atom in nine of ten, but about one magnetic run in fifty ended in another state."}, "notes": ["A learned potential took the relaxation's first steps, and DFT finished it. No distortion of lower symmetry was looked for, except any that an order of spins or orbitals brings, so the crystal may be unstable against one.", "The hull is built from a list of measured and predicted phases of these elements, in the same method. Most of those were relaxed by a learned potential and then loosely by DFT, which in a few left the potential's cell as it was.", "The formation energy is relative to hcp Cd, hcp Zn and trigonal Se.", "Our list of phases has no other structure of this formula, so none was compared.", "The relaxed crystal is itself among the listed phases, one from the Materials Project.", "The gap in r²SCAN+rVV10 is typically 20 to 30% too narrow, by our tests."], "structure": {"cell": {"a": 5.984}, "sites": [["Cd", "3c", 0, 0.5, 0.5], ["Zn", "1a", 0, 0, 0], ["Se", "4e", 0.2376, 0.2376, 0.2376]], "relaxed_in": "r²SCAN+rVV10", "before_relaxation": {"source": "a calculated one from the Materials Project", "space_group": "P-43m", "cell": {"a": 6.022}, "sites": [["Cd", "3c", 0, 0.5, 0.5], ["Zn", "1a", 0, 0, 0], ["Se", "4e", 0.2376, 0.2376, 0.2376]]}}, "values": {"formation_energy_eV_per_atom": -0.743, "energy_above_hull_meV_per_atom": 9, "cohesive_energy_eV_per_atom": 2.8, "band_gap_eV": 1.17, "gap_is_direct": true, "least_direct_gap_eV": 1.17, "density_g_per_cm3": 5.57, "volume_Å3_per_atom": 26.78, "magnetic_order": "none", "dimensions_of_bonding": 3, "is_polar": false, "nearest_neighbours_Å": {"Zn–Se": 2.46, "Cd–Se": 2.64}, "neighbours": {"Cd": "4 Se at 2.64 Å [CdSe₄ tetrahedron, angles 107 to 115°]", "Zn": "4 Se at 2.46 Å [ZnSe₄ tetrahedron]", "Se": "1 Zn at 2.46 Å and 3 Cd at 2.64 Å"}, "lowest_mixture_of_other_formulas": [{"formula": "CdSe", "space_group": "P6_3mc", "share_of_atoms": 0.75, "formation_energy_eV_per_atom": -0.726, "structure_is_from": "the Materials Project"}, {"formula": "ZnSe", "space_group": "F-43m", "share_of_atoms": 0.25, "formation_energy_eV_per_atom": -0.828, "structure_is_from": "the Materials Project"}], "energy_above_that_mixture_meV_per_atom": 9}, "notes_on_the_results": {"notes": ["Through its 4 Se, Cd shares corners with 8 Cd (Cd–Se–Cd 107°) and 4 Zn. Through its 4 Se, Zn shares corners with 12 Cd.", "No moments survive from a start with parallel spins.", "The band gap is direct, at Γ."]}, "run_times": {"relaxation_and_ground_state": ["r²SCAN+rVV10 single point, 2 runs (8 atoms): 7 s (54 k-points, spin-polarised) and 8 s (256 k-points) on 4 vCPUs (AMD EPYC 9R45).", "r²SCAN+rVV10 relaxation (8 atoms, 54 k-points, 4 steps): 11 s on 4 vCPUs (Intel Xeon).", "r²SCAN+rVV10 single point with band energies, 2 runs (8 atoms, 54 k-points): 9 s (bands at 2 k-points) and 12 s (bands at 19 k-points) on 4 vCPUs (Intel Xeon 6975P-C).", "Together these used 3.1 vCPU-minutes."]}}